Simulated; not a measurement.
{"fragment": "MoO(OH)Cl", "formula": "MoHO2Cl", "face": "β-Mo₂N(001)", "about": "Part of a network of reactions for the thermal atomic layer deposition of Mo2N on itself. The slab was cut from the crystal at rev-vdW-DF2's lattice (a = 4.244, c = 7.987 Å), and is 10.3 Å thick, with its lowest 67% of atoms held and Mo and N outermost. In rev-vdW-DF2 it had the lowest surface energy of 12 endings with the film's own formula, of 8 low-index faces that aren't polar, each in its smallest cell. In rev-vdW-DF2's tests of this slab with Cl, CO and an adatom, a finer k-mesh than the energies' moved an energy of adsorption by up to 0.03 eV (1.3%), a wider cell (where the site was the same) by 0.01 eV (0.4%), and more held layers by 0.01 eV (0.6%), where the percentages are of those energies' mean size. In rev-vdW-DF2 3.5% of the bulk crystal's phonon modes are imaginary, down to 125i cm⁻¹, so it may distort, though this slab didn't. By that functional's static energies this ending would take up more N wherever the film is stable, so a lone fragment here binds to a face that would probably be partly covered. Vibrations are taken on a rigid slab, so by the reduced mass the stretch of a bond to one of its N, other than H's, can be a quarter or more too low. The film is taken to be this form of the crystal, though it may grow in another, or be amorphous.", "method": "Plane-wave PAW DFT. rev-vdW-DF2 made the structures and vibrations, from starts that learned potentials proposed, and r²SCAN+rVV10, optB88-vdW and RPBE are single points on those structures. optB88-vdW is close kin to rev-vdW-DF2, so their agreement shows little, and RPBE has no dispersion, so it binds large fragments too weakly. A star marks what is adsorbed. Each fragment is alone in its cell on a clean face, where a film that grows is crowded and rough. Energies are electronic, with no zero-point energy unless they say so. The slab is Mo72N36, with its lowest 72 atoms held, in a cell of 1.08 nm² by 27.5 Å, with a dipole correction. Its k-mesh is 2×2 shifted for structures and 3×3 shifted for energies, which are extrapolated from a Gaussian smearing of 0.2 eV. Each energy had a search for lower electronic states. rev-vdW-DF2's also tested for a magnet, and the other methods have spin only where it found one. Free molecules and solids were relaxed in rev-vdW-DF2 too, in cells and meshes of their own, and each method has one cutoff for them and the slab. Atoms count as bonded within 1.22 times the sum of their covalent radii plus 0.1 Å, and hollows of different stacking aren't told apart. Wavenumbers are with the slab held still, so by the reduced mass the stretch of a bond to one of its atoms is too low, by up to about half where that atom is much the lighter.", "search": "The learned potential PET-MAD relaxed 112 starts, which were made by docking it at random sites. It then tried 64 changes to the lowest. Another learned potential relaxed 144 more starts. DFT relaxed 5 of the proposed structures.", "known_errors": ["Against 9 binding energies of H, O and small molecules on Ru, Rh and Ir, derived from measurements, the mean absolute error was 0.33 eV (29% of the mean size) in rev-vdW-DF2, 0.49 (43%) in r²SCAN+rVV10, 0.33 (29%) in optB88-vdW and 0.29 (25%) in RPBE. In rev-vdW-DF2, all of them were too strong. RPBE's error is mostly that of NH₃ and two alkanes, which it binds too weakly or not at all. In rev-vdW-DF2, 7 differences between them of over 0.2 eV (0.61 on average) were 25% off, and 100% had the right sign. So rev-vdW-DF2 missed our pass mark (0.2 eV and 25%, with differences under 50% off and 85% right in sign). Trends between faces are barely tested. No measured case had a halogen, a precursor or a large ligand, or was on Mo or a compound.", "In all 26 whole reactions that were checked against tabulated enthalpies (of metal halides, carbonyls and RuO₄), all four methods put the way from the gaseous precursor to the film too far uphill, by a mean 1.6 to 1.9 eV a molecule (47% to 57% of the mean size). Their spread doesn't show this error, and how it's shared among the steps is unknown.", "A random 75 early fragments were searched again, about three times as hard and from another seed. In rev-vdW-DF2 that found a state over 0.1 eV lower (3% of a mean formation energy) in 6 of them, by at most 0.8 eV. The larger ones among them had had about 50 to 65 starts on PET-MAD, where later ones have 112."], "first_starts_that_became_something_else_on_PET-MAD": {"MoO(OH)* + Cl*": 12, "MoO2Cl* + H*": 1, "MoOCl* + OH*": 1}, "formation_energy_eV": {"reaction": "Mo(solid) + HCl(g) + 2 H2O(g) → MoO(OH)Cl* + 2 H2(g)", "rev-vdW-DF2": -3.67, "r²SCAN+rVV10": -4.01, "optB88-vdW": -3.94, "RPBE": -2.39, "range": "1.62 eV, 46% of their mean size (0.34 eV without RPBE)", "signs": "agree"}, "in_rev-vdW-DF2": {"bonded": "Mo to 4 Mo; Cl to 1 Mo; O to 1 Mo (×2)", "bonds_to_the_slab_Å": {"Mo1–Mo(s)": [2.57, 2.71, 2.71, 2.81], "Cl2–Mo(s)": [2.49], "O3–Mo(s)": [2.13], "O5–Mo(s)": [2.02]}, "own_bonds_Å": {"Mo1–Cl2": 2.79, "Mo1–O3": 2.06, "O3–H4": 0.98, "Mo1–O5": 1.82}, "bader_charge_e": -1.12, "bader_charges_e": {"Mo1": 1.04, "Cl2": -0.62, "O3": -1.15, "H4": 0.57, "O5": -0.95}, "work_function_eV": {"clean": 4.15, "with_it": 4.44}, "d_band_centre_of_the_bonded_atoms_when_clean_eV": -0.3, "largest_move_of_a_slab_atom_Å": 0.14, "wavenumbers_cm-1": "54 95 110 143 196 205 235 259 343 409 463 559 717 740 3624", "poses_and_their_eV_above_it_on_the_structures_mesh": [["Mo to 4 Mo; Cl to 1 Mo; O to 1 Mo (×2)", 0.0], ["Mo to 4 Mo; Cl to 1 Mo; O to 1 Mo (×2)", 0.11], ["Mo to 4 Mo; O to 1 Mo (×2)", 0.23], ["Mo to 4 Mo; Cl to 1 Mo; O to 1 Mo (×2)", 0.38]], "structure_Å": "Mo1 0.00 0.00 1.49; Cl2 -2.04 1.76 2.22; O3 -1.47 -1.40 1.85; H4 -2.28 -1.09 2.30; O5 1.26 1.30 1.73; Mo(s) -1.61 -1.50 -0.28; Mo(s) 1.42 1.49 -0.28; Mo(s) -1.55 1.45 -0.20; Mo(s) 1.31 -1.46 -0.18"}, "run_times": ["a search for a fragment's poses with the learned potential PET-MAD (113 atoms): 840 s on 16 vCPUs (AMD EPYC).", "relaxations with a learned potential, and not DFT (113 atoms): 21 s on one shared H100.", "rev-vdW-DF2 relaxation of a slab, 6 runs (108 to 113 atoms): 56 to 406 s each on 16 vCPUs (AMD EPYC, Intel Xeon).", "rev-vdW-DF2 single point on a slab, with a search for lower electronic states, 3 runs (108 to 113 atoms): 31 to 1,487 s each on 16 vCPUs (AMD EPYC, Intel Xeon).", "r²SCAN+rVV10 single point on a slab, with a search for lower electronic states, 2 runs (108 to 113 atoms): 227 to 302 s each on 16 vCPUs (AMD EPYC).", "optB88-vdW single point on a slab, with a search for lower electronic states, 2 runs (108 to 113 atoms): 95 to 107 s each on 16 vCPUs (AMD EPYC, Intel Xeon).", "RPBE single point on a slab, with a search for lower electronic states, 2 runs (108 to 113 atoms): 122 to 308 s each on 16 vCPUs (Intel Xeon).", "rev-vdW-DF2 force constants of an adsorbate by finite differences in the DFT code (113 atoms): 769 s on 16 vCPUs (AMD EPYC)."]}